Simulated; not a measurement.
{"formula": "Cu2FeGeS4", "space_group": "I-42m", "property": "vacancy", "of": {"defect": "Ge vacancy", "ends_as": "Fe on Ge's site beside a vacancy of Fe", "charge": 0}, "method": {"name": "r²SCAN supercell, relaxed in a fixed cell", "program": "dft", "known_error": "In 25 pure metals the vacancy's energy was 0.3 eV from the measured one on average and up to 1.1 eV off, and five vacancies other than O's in compounds with a gap were 0.2 to 1.1 eV too low; no alloy or metallic compound was checked, and of magnetic compounds only two oxides, whose O vacancies were 0.3 and 0.9 eV too high."}, "notes": ["It is in an antiferromagnetic supercell of 64 atoms that repeats every 10.6 Å.", "In the compound the chemical potential of Ge is at most its element's, and wherever it is lower, the vacancy costs less by as much.", "Only the neutral defect was calculated, though in a crystal with a gap a charged one may cost less.", "The remaining notes are on the crystal's structure and ground state.", "r²SCAN can choose the wrong magnetic order, or give one to a crystal that really has none."], "caution": "The crystal's structure or ground state is in some doubt; see the notes after the results.", "values": {"formation_energy_with_its_atom_put_in_its_element_eV": 1.56, "the_same_with_no_atom_moved_eV": 3.04, "element_as": "Ge (space group Fd-3m)", "change_of_net_moment_muB": null}, "structure": {"cell": {"a": 5.313, "c": 10.437}, "sites": [["Cu", "4d", 0, 0.5, 0.25], ["Fe", "2a", 0, 0, 0], ["Ge", "2b", 0, 0, 0.5], ["S", "8i", 0.2452, 0.2452, 0.3741]], "relaxed_in": "r²SCAN", "starting_structure": "a measured one from the Crystallography Open Database"}, "ground_state": {"method": "r²SCAN", "program": "dft", "energy_above_hull_meV_per_atom": 0, "magnetic_order": "antiferromagnetic"}, "notes_on_the_results": {"notes": ["Relaxing moves the nearest atoms: 4 S by between 0.08 Å inwards and 0.04 Å outwards. One Fe atom moves into the empty site and leaves its own, so the defect is an antisite beside a vacancy of Fe. The distances that shorten by 0.4 Å or more, to under 3.6 Å, are 1 Fe–S from 5.75 to 2.28 Å and 2 Fe–S from 4.39 to 2.30 Å.", "It has a net moment of 1.28 μB. This cell's electrons don't divide between the spins in whole numbers, as a lone defect's would, so its moment is unsure. The crystal's gap in r²SCAN is 0.78 eV, and the vacancy leaves 4.0 empty states in it, about 0.3 eV above the valence band (from −0.2 to 0.7 eV in this cell). Electrons or holes crowd the band of so small a cell, and an estimate of that, 0.03 eV, has been taken off the energy.", "A learned potential (PET-OMat) gave DFT its first guess, and found no other low minimum by pushing the atoms around this vacancy. Two further starting structures for DFT had a new bond between two of the vacancy's anions. Those gave no clearly lower form. The potential also relaxed nearby atoms of other elements into the empty site. Only its lowest result was a further starting structure for DFT, with one Fe moved in from 3.8 Å away. That led to the lowest form. No run began with a new bond between the anions around the site that the Fe left, which might lower the form with the moved Fe. A form with the site still empty could persist behind a barrier, which wasn't calculated. Such a search can miss a still lower form. Also relaxed: the same site from its first guess, 0.80 eV higher (its largest move is S's 0.14 Å); the same site from a starting structure with bonded anions, 1.89 eV higher (its largest move is S's 0.76 Å and its shortest new contact is S–S at 2.18 Å). Part of that comparison is only on the relaxation's coarser k-points.", "The remaining notes are on the crystal's structure and ground state.", "Without a U, the gap in r²SCAN of a compound with moments on an open d shell can be several times too narrow."]}, "run_times": {"this_property": ["The learned potential PET-OMat, relaxations of a supercell with a vacancy (63 atoms, 1 defect position): 24 s on 16 vCPUs (AMD EPYC).", "r²SCAN relaxation in a fixed cell, 3 runs (63 atoms, 3×3×3 k-mesh, spin-polarised): from 3.6 min (6 steps) to 7.8 min (10 steps) on 16 vCPUs (AMD EPYC), summing to 17 min.", "r²SCAN single point, 4 runs (spin-polarised): from 13 s (16 atoms, 108 k-points) to 3.0 min (63 atoms, 36 k-points) on 16 vCPUs (AMD EPYC), summing to 5.6 min.", "r²SCAN relaxation in a fixed cell, 3 runs (3×3×3 k-mesh, spin-polarised, 5 steps): from 5.3 min (64 atoms) to 17 min (63 atoms) on 16 vCPUs (Intel Xeon), summing to 29 min.", "r²SCAN single point, 4 runs (63 atoms, spin-polarised): from 3.4 min (3×3×3 k-mesh) to 16 min (36 k-points) on 16 vCPUs (Intel Xeon), summing to 42 min.", "Together these used 25 vCPU-hours.", "Its runs, timed or not, include those on the perfect crystal, but not any shared ones behind its element's energy.", "Besides those, the learned potential PET-OMat, relaxations with an atom of another element moved into the empty site: 6 min on 16 vCPUs (AMD EPYC), for 64 vacancies at once."]}}